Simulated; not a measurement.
{"formula": "TlAgMoO5", "space_group": "C2/c", "property": "Bader charges", "method": {"name": "r²SCAN, with Bader's analysis of the density", "program": "our DFT code", "known_error": "In our tests on over 100 crystals, our DFT code's and VASP's mean charges of an element differed by 0.01 e in the median, and by about 0.3 e at most, in perchlorates, where our DFT code's match a calculation with all the electrons."}, "notes": ["Sites are numbered by element in the order of the structure's list, and are given only where an element's atoms differ by 0.05 e or more.", "A Bader charge is not an oxidation state: in a salt it's usually smaller, and in an alloy it also counts how the atoms share the space.", "Our own script averages the atoms' charges, and gives any maximum of the density on a bond between two like atoms of a non-metal or metalloid to those atoms.", "The values leave out spin–orbit coupling.", "The remaining notes are on the crystal's structure and ground state.", "r²SCAN puts Cu's and Ag's filled d levels too high, so such a compound's gap is typically 0.8 to 1.5 eV too narrow, and can close."], "structure": {"cell": {"a": 6.756, "b": 10.998, "c": 7.38, "beta": 112.06}, "sites": [["Tl", "4a", 0, 0, 0], ["Ag", "4e", 0, 0.2978, 0.25], ["Mo", "4e", 0, 0.708, 0.25], ["O", "4e", 0, 0.08, 0.25], ["O", "8f", 0.1475, 0.1968, 0.6477], ["O", "8f", 0.1717, 0.3845, 0.9368]], "relaxed_in": "r²SCAN", "starting_structure": "a calculated one from the Alexandria database"}, "values": {"mean_charges_e": {"Tl": 1.67, "Ag": 0.76, "Mo": 2.71, "O": -1.03}, "charges_of_unlike_sites_e": {"O1": -0.98, "O2": -1.05, "O3": -1.02}, "mean_basin_volumes_Å3": {"Tl": 17.2, "Ag": 21.5, "Mo": 10.8, "O": 15.5}}, "ground_state": {"method": "r²SCAN", "program": "our DFT code", "energy_above_hull_meV_per_atom": 43, "magnetic_order": "none"}, "run_times": {"this_property": ["Our DFT code, r²SCAN single point with Bader charges (16 atoms, 180 k-points): 13 s on 16 vCPUs (Intel Xeon)."]}}